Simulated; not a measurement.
{"formula": "K2Na2IO6", "space_group": "C2/m", "property": "refractive index and optical absorption", "method": {"name": "r²SCAN by independent particles, moved to HSE06's gap, without excitons, local fields, phonons or spin–orbit coupling", "program": "dft", "known_error": "We have no test on magnets, and in our tests on 54 other crystals with direct gaps over 1.2 eV, it missed the refractive index measured below the gap by 3% on average."}, "notes": ["The onsets share the error of HSE06's gap. We have no test on such magnets, and in our tests on 44 magnetic insulators of 3d metals HSE06 missed the measured gap by 0.7 eV on average.", "Coordinates of k are in the reciprocal axes of the conventional cell.", "The remaining notes are on the crystal's structure and ground state.", "r²SCAN can choose the wrong magnetic order, or give one to a crystal that really has none."], "caution": "Some of these results are doubtful; see the notes after them.", "structure": {"cell": {"a": 5.973, "b": 9.734, "c": 6.426, "beta": 111.51}, "sites": [["K", "4g", 0, 0.1838, 0], ["Na", "4h", 0, 0.3452, 0.5], ["I", "2c", 0, 0, 0.5], ["O", "4i", 0.1895, 0, 0.324], ["O", "8j", 0.1985, 0.1385, 0.6819]], "relaxed_in": "r²SCAN", "starting_structure": "a calculated one from the Alexandria database"}, "values": {"refractive_index_at_long_wavelengths": 1.95, "electronic_permittivity": 3.83, "refractive_index_at_589_nm": 1.37, "refractive_index_at_589_nm_by_polarisation": {"at 44° from a": 1.45, "along b": 0.95, "at 22° from c": 1.72}, "birefringence_at_long_wavelengths": 0.506, "birefringence_at_589_nm": 0.766, "abbe_number": null, "onset_of_direct_absorption_at_1_per_μm_eV": 1.25, "onset_above_band_gap_eV": 0.1, "onset_of_direct_absorption_at_10_per_μm_eV": 1.33, "direct_absorption_at_589_nm_per_μm": 45, "efficiency_of_an_ideal_solar_cell_0.5_μm_thick_by_direct_absorption_percent": 18.9}, "ground_state": {"method": "r²SCAN", "program": "dft", "energy_above_hull_meV_per_atom": 80, "magnetic_order": "ferromagnetic", "kind_of_order_is_decided_in_this_method": false}, "notes_on_the_results": {"notes": ["Every transition is moved up by 1.05 eV, which makes the least direct gap 1.25 eV, as in HSE06. The band gap in HSE06 is 1.16 eV, and without phonons nothing is absorbed between the two.", "The transition across r²SCAN's least direct gap, at the zone-boundary point k = (0.5, 0.5, 0), is forbidden or nearly so: its Kane energy 2|p|²/m is under 0.01 eV. No transition at that point up to 3.0 eV higher has a mean Kane energy of 1 eV. But absorption is strong just above that gap, so the transition across the least direct gap doesn't describe the edge.", "The polarisations' onsets lie close together: their spread, from where one reaches 1 per μm to where all do, is 0.02 eV.", "Up to 8 eV, the mean ε₂, smoothed by 0.1 eV, has peaks of 2.3 at 1.4 eV, 8.0 at 2.0 eV and 2.0 at 6.7 eV.", "Light of 589 nm lies above the direct gap, so the index there is the real part of a complex one, which we haven't tested and which can change fast with the wavelength. The mean index doesn't rise from 656 nm to 486, where it is 3.15 and 0.82, so it has no Abbe number.", "The mean indices, the absorption, its onsets and the efficiency are from n and k averaged over the three principal polarisations, whose permittivities are the eigenvalues of the complex tensor. The electronic permittivity is the mean of those eigenvalues in the static limit, and so needn't be the mean index squared. At 589 nm the three polarisations have indices of 0.95, 1.46 and 1.70, and coefficients 4πk/λ of 63, 70 and 1.9 per μm. The principal polarisations aren't all linear here, so their indices differ from those of linear ones, which give the birefringence. Where the polarisations differ much, a real film or powder can be far from their mean, depending on its grains' size and orientation. For the first polarisation, ε₁ is negative, and a flat face would reflect 70% of the light, so the coefficient says how fast light dies away inside the crystal, and not how much of a beam is absorbed. Strong transitions at lower photon energies push at least one polarisation's ε₁ near or below zero there. Local fields and those transitions' lifetimes would move and weaken that resonance, so the values at this wavelength are only rough.", "Sunlight (AM1.5G) offers 42.1 mA/cm² above the band gap of 1.16 eV, of which a film 500 nm thick on a mirror, with no reflection at its front, absorbs 24.2 by direct transitions. With only the radiative loss of a perfect absorber with that gap, a film's efficiency would be 18.9%. That is as uncertain as the absorption near the edge.", "The shift exceeds the gap that it corrects, so the strength of the absorption near the edge is uncertain. Where that absorption is strong, the index is uncertain too, even at long wavelengths. In a magnet one shift for all transitions is crude, and those within an ion's own shell, which colour many such crystals, are missing. If p, d or f levels of I form a band edge, spin–orbit coupling mixes them, which can brighten a weak or forbidden transition, though not one that parity forbids.", "The remaining notes are on the crystal's structure and ground state.", "The magnetic order is undecided, since the lowest states are too close to rank with confidence.", "The gap depends on the order: in r²SCAN and on the same k-points, another state, with opposed spins and no net moment, has a gap that is 0.06 eV wider.", "In r²SCAN, a gap as narrow as this crystal's is often half the real one, or less."]}, "run_times": {"this_property": ["HSE06 single point with band energies (11 atoms, 45 k-points, bands at 7 k-points, spin-polarised): 53 s on 16 vCPUs (Intel Xeon).", "r²SCAN single point with independent-particle optics (11 atoms, 294 k-points, 82 bands, k·p interpolation between the k-points, spin-polarised): 45 s on 16 vCPUs (Intel Xeon).", "r²SCAN single point with independent-particle optics (11 atoms, 294 k-points, 1 k-point for the optics, 14 empty bands, spin-polarised): 51 s on 16 vCPUs (Intel Xeon).", "Together these used 40 vCPU-minutes."]}}